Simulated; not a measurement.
{"formula": "CoSi2", "space_group": "Fm-3m", "property": "relaxed structure and ground state", "method": {"name": "revPBE+D3", "program": "dft", "in_general": "The crystal is relaxed with density functional theory in a plane-wave PAW code, using revPBE+D3, with spin. That is revPBE, a GGA functional, with the D3(BJ) correction for dispersion forces. DFT starts from a learned potential's guess (PET-MAD or PET-OMat) where that lies near the starting structure, and from the starting structure too where the guess goes far. A few collinear magnetic orders are tried wherever a moment survives, and the relaxation keeps the starting symmetry unless such an order lowers it. All this is at 0 K, for perfectly ordered crystals, without zero-point energy, spin–orbit coupling or a Hubbard U."}, "values": {"volume_Å3_per_atom": 12.21, "density_g_per_cm3": 5.22, "formation_energy_eV_per_atom": -0.631, "band_gap_eV": 0.0, "magnetic_order": "none"}, "structure": {"cell": {"a": 5.272}, "sites": [["Co", "4a", 0, 0, 0], ["Si", "8c", 0.25, 0.25, 0.25]], "relaxed_in": "revPBE+D3", "starting_structure": "a measured one from the Crystallography Open Database", "before_relaxation": {"space_group": "Fm-3m", "cell": {"a": 5.365}, "sites": [["Co", "4a", 0, 0, 0], ["Si", "8c", 0.25, 0.25, 0.25]]}}, "measured": ["Measured at an unlisted temperature: a = 5.365 Å (Comptes Rendus Hebdomadaires des Seances de l'Academie des Sciences 231, 626, 1950; COD 1008148). The relaxed volume is 5.1% smaller."], "notes_on_the_results": {"notes": ["Relaxed CoSi₂: space group Fm-3m, 3 atoms in the primitive cell, 12.21 Å³ per atom, 5.22 g/cm³", "Neighbours: Co has 8 Si at 2.28 Å [cube]. Si has 4 Co at 2.28 Å and 6 Si at 2.64 Å. The shortest Co–Co distance is 3.73 Å.", "Formation energy: −0.631 eV per atom, from ferromagnetic hcp Co (space group P6_3/mmc) and Si (space group Fd-3m).", "Magnetism: no moments. No lower state came from starting with parallel spins.", "Band gap (revPBE+D3): none, so it is a metal. The density of states at the Fermi level, averaged over about 0.1 eV, is 0.33 per eV per atom."]}, "run_times": {"this_calculation": ["revPBE+D3 single point, 4 runs (3 atoms): from 1 s (1,024 k-points, light settings) to 3 s (6×6×6 k-mesh, spin-polarised) on 4 vCPUs, summing to 7 s.", "revPBE+D3 relaxation, 2 runs (3 atoms): 3 s (1,024 k-points, 5 steps) and 16 s (18×18×18 k-mesh, 4 steps) on 4 vCPUs.", "revPBE+D3 single point with band energies (3 atoms, 11×11×11 k-mesh, bands at 199 k-points): 4 s on 4 vCPUs (Intel Xeon).", "s-dftd3, D3 dispersion energies at several volumes (3 atoms): 1 s on 4 vCPUs (AMD EPYC).", "Together these used 2.1 vCPU-minutes."]}}